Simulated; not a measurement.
{"formula": "TaV6Ru5", "space_group": "Immm", "property": "relaxed structure and formation energy", "method": {"name": "r²SCAN", "program": "dft", "known_error": "On magnetic metals in our tests, it missed measured formation enthalpies by 0.08 eV per atom and volumes by 2% on average. Its competing phases and elements may have used any of our builds. Put on one zero, their energies agreed within 0.13 meV per atom in nine of ten, but about one magnetic run in fifty ended in another state."}, "notes": ["A learned potential took the relaxation's first steps, and DFT finished it. No distortion of lower symmetry was looked for, except any that an order of spins or orbitals brings, so the crystal may be unstable against one.", "The values with spin–orbit coupling rest on a further run, with no atom moved and the spins started along c. All the others leave it out.", "The hull is built from a list of measured and predicted phases of these elements, in the same method. Most of those were relaxed by a learned potential and then loosely by DFT, which in a few left the potential's cell as it was.", "In our tests the cohesive energies of 22 transition metals missed by 0.4 eV per atom on average, and a compound carries its elements' errors in proportion.", "The states at the Fermi level are averaged over about 0.1 eV.", "A label such as V1 counts that element's sites, in the structure's order.", "The formation energy is relative to bcc Ta, bcc V and hcp Ru.", "Our list of phases has no other structure of this formula, so none was compared."], "caution": "Some of these results are doubtful; see the notes after them.", "values": {"formation_energy_eV_per_atom": -0.298, "energy_above_hull_meV_per_atom": 81, "cohesive_energy_eV_per_atom": 5.92, "band_gap_eV": 0.0, "states_at_fermi_level_per_eV_per_atom": 0.92, "unenhanced_sommerfeld_coefficient_mJ_per_K2_per_mol_of_atoms": 2.17, "density_g_per_cm3": 10.04, "volume_Å3_per_atom": 13.67, "magnetic_order": "ferromagnetic", "kind_of_order_is_decided_in_this_method": true, "net_moment_μB_per_formula_unit": 2.04, "formation_energy_with_spin_orbit_eV_per_atom": -0.299, "band_gap_with_spin_orbit_eV": 0.0, "states_at_fermi_level_with_spin_orbit_per_eV_per_atom": 0.91, "dimensions_of_bonding": 3, "is_polar": false, "nearest_neighbours_Å": {"V–Ru": 2.57, "Ta–V": 2.61}, "neighbours": {"Ta": "8 V (4 at 2.61 and 4 at 2.62 Å) and 6 Ru (2 at 3.01 and 4 at 3.05 Å)", "V1": "6 Ru (2 at 2.59, 2 at 2.60 and 2 at 2.66 Å), 2 Ta at 2.61 Å and 6 V (1 at 2.99, 4 at 3.01 and 1 at 3.04 Å)", "V2": "7 Ru (1 at 2.57, 4 at 2.61 and 2 at 2.62 Å), 1 Ta at 2.62 Å and 6 V (5 at 3.01 and 1 at 3.02 Å)", "Ru1": "8 V (4 at 2.60 and 4 at 2.62 Å), 4 Ru at 3.00 Å and 2 Ta at 3.01 Å", "Ru2": "8 V (2 at 2.59, 4 at 2.61 and 2 at 2.62 Å) and 6 Ru (2 at 2.99, 2 at 3.00 and 2 at 3.02 Å)", "Ru3": "8 V (2 at 2.57, 4 at 2.61 and 2 at 2.66 Å), 4 Ru (2 at 2.99 and 2 at 3.02 Å) and 2 Ta at 3.05 Å"}, "lowest_mixture_of_other_formulas": [{"formula": "V2Ru", "space_group": "I4/mmm", "share_of_atoms": 0.7, "formation_energy_eV_per_atom": -0.374, "structure_is_from": "OQMD"}, {"formula": "Ta2VRu5", "space_group": "Pbam", "share_of_atoms": 0.267, "formation_energy_eV_per_atom": -0.384, "structure_is_by_analogy": true}, {"formula": "TaRu", "space_group": "P2/m", "share_of_atoms": 0.033, "formation_energy_eV_per_atom": -0.429, "structure_is_from": "our own calculations"}], "energy_above_that_mixture_meV_per_atom": 81}, "structure": {"cell": {"a": 4.25, "b": 6.029, "c": 12.805}, "sites": [["Ta", "2a", 0, 0, 0], ["V", "4h", 0, 0.2481, 0.5], ["V", "8l", 0, 0.2499, 0.167], ["Ru", "2d", 0.5, 0, 0.5], ["Ru", "4i", 0, 0, 0.3347], ["Ru", "4j", 0.5, 0, 0.1705]], "relaxed_in": "r²SCAN", "before_relaxation": {"source": "a calculated one from the Alexandria database", "space_group": "Immm", "cell": {"a": 4.281, "b": 6.059, "c": 12.895}, "sites": [["Ta", "2a", 0, 0, 0], ["V", "4h", 0, 0.2487, 0.5], ["V", "8l", 0, 0.2492, 0.1658], ["Ru", "2d", 0.5, 0, 0.5], ["Ru", "4i", 0, 0, 0.3336], ["Ru", "4j", 0.5, 0, 0.1708]]}}, "notes_on_the_results": {"notes": ["DFT often gives a metal weak moments that the real one lacks, so this one's may not be real."]}, "run_times": {"relaxation_and_ground_state": ["The learned potential PET-OMat, first guess at the structure, which DFT may not use (12 atoms): 9 s on 4 vCPUs (Intel Xeon).", "r²SCAN single point, 5 runs (12 atoms): from 12 s (243 k-points, light settings) to 46 s (243 k-points, spin-polarised, light settings) on 4 vCPUs (Intel Xeon), summing to 2.7 min.", "r²SCAN single point, 10 runs (spin-polarised): from 11 s (12 atoms, 320 k-points, light settings) to 2.6 min (24 atoms, 200 k-points, light settings) on 16 vCPUs, summing to 10 min.", "r²SCAN relaxation, 3 runs (12 atoms, 5 steps): from 19 s (240 k-points, spin-polarised) to 30 s (540 k-points) on 16 vCPUs (Intel Xeon), summing to 68 s.", "r²SCAN single point, 2 runs (12 atoms, 243 k-points, spin-polarised, light settings): 5.5 to 8.4 min each on 4 vCPUs (Intel Xeon).", "r²SCAN single point, 7 runs (24 atoms, spin-polarised, light settings): from 1.9 min to 7.9 min (both of those: 216 k-points) on 16 vCPUs, summing to 28 min.", "r²SCAN single point with band energies (12 atoms, 540 k-points, bands at 210 k-points, spin-polarised): 66 s on 16 vCPUs (Intel Xeon).", "r²SCAN single point with density of states (12 atoms, 135 k-points, 1,080-point k-mesh for the density of states, spin-polarised): 34 s on 16 vCPUs (Intel Xeon).", "r²SCAN+SOC single point with density of states (12 atoms, 135 k-points, 1,080-point k-mesh for the density of states): 38 s on 16 vCPUs (AMD EPYC).", "Together these used 12 vCPU-hours."]}}